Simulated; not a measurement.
{"formula": "FeCo3B4", "space_group": "Pm", "property": "plasma frequency and Fermi velocity", "method": {"name": "r²SCAN", "program": "The DFT code and BoltzTraP2 26.3.1", "known_error": "In our tests on 28 metals, its plasma frequencies missed the measured ones by 13% in the median and were mostly too high, most of all in the magnets Fe and FeSn, at 1.7 and 2.6 times the measured."}, "notes": ["BoltzTraP2 interpolated the bands from 872 irreducible k-points. The sums over the Fermi surface are at 300 K, without spin–orbit coupling. The plasma frequency is Drude's, unscreened. All electrons are taken to have one mean free path λ, which isn't calculated. Correlations that make electrons heavier are left out.", "These are the figures of the magnetic order that is given, and can change much with that order.", "The remaining notes are on the crystal's structure and ground state.", "r²SCAN puts the magnetic metals Cr, Fe and Co too low in energy beside many of their compounds, so one that has been made can seem unstable, most of all where that element is among its competing phases.", "r²SCAN can give a metal moments that are too large, or that the real one lacks, and can choose the wrong order."], "caution": "The crystal's structure or ground state is in some doubt; see the notes after the results.", "structure": {"cell": {"a": 3.922, "b": 3.012, "c": 5.2, "beta": 90.88}, "sites": [["Fe", "1a", 0, 0, 0], ["Co", "1a", 0.2437, 0, 0.4973], ["Co", "1b", 0.4954, 0.5, 0.1452], ["Co", "1b", 0.7457, 0.5, 0.643], ["B", "1a", 0.4973, 0, 0.8539], ["B", "1a", 0.7426, 0, 0.3585], ["B", "1b", 0.2551, 0.5, 0.7826], ["B", "1b", 0.9916, 0.5, 0.292]], "relaxed_in": "r²SCAN", "starting_structure": "a calculated one from the Open Quantum Materials Database"}, "values": {"plasma_frequency_eV": 1.85, "rms_fermi_velocity_1e5_m_per_s": 1.95, "resistivity_times_mean_free_path_1e-16_ohm_m2": 31.5, "lowest_plasma_frequency_eV": 1.62, "highest_plasma_frequency_eV": 2.13, "resistivity_times_mean_free_path_along_best_axis_1e-16_ohm_m2": 25.5, "resistivity_times_mean_free_path_along_worst_axis_1e-16_ohm_m2": 37.4, "spin_polarisation_of_current_percent": -81}, "ground_state": {"method": "r²SCAN", "program": "dft", "energy_above_hull_meV_per_atom": 26, "magnetic_order": "ferrimagnetic", "kind_of_order_is_decided_in_this_method": false}, "notes_on_the_results": {"notes": ["The plasma frequency is 2.13 eV at 12° from c, 1.77 along b and 1.62 at 12° from the normal to the bc plane, with a root mean square of 1.85.", "The resistivity times λ is 25.5 × 10⁻¹⁶ Ω m² at 11° from c, 34.1 along b and 37.4 at 11° from the normal to the bc plane, with a harmonic mean of 31.5.", "The mean plasma frequency is 0.57 eV for the majority spin and 1.76 eV for the minority spin, which add in squares. In these sums the two spins have 0.05 and 0.21 states per eV and atom, with root-mean-square velocities of 1.37 and 2.07 × 10⁵ m/s. With one relaxation time, the current's spin polarisation is 81%, in favour of the minority spin.", "The remaining notes are on the crystal's structure and ground state.", "The magnetic order is undecided, since the lowest states are too close to rank with confidence."]}, "run_times": {"this_property": ["r²SCAN single point with band energies, 3 runs (8 atoms, 1,440 k-points, spin-polarised): from 17 s (bands at 325 k-points) to 31 s (bands at 872 k-points) on 16 vCPUs (AMD EPYC), summing to 71 s.", "BoltzTraP2, band interpolation and Boltzmann transport, 2 runs (8 atoms, 9 bands): 8 s (872 irreducible k-points) and 9 s (325 irreducible k-points) on 4 vCPUs (Intel Xeon).", "Together these used 20 vCPU-minutes."]}}